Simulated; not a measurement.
{"formula": "LiEuF3", "space_group": "Pm-3m", "property": "band gap", "method": {"name": "HSE06, without phonons or spin–orbit coupling", "program": "our DFT code", "known_error": "In our tests on three rock-salt chalcogenides of divalent europium, HSE06's gap was 1 to 1.5 eV narrower than the measured one, and we have no test on its other compounds."}, "notes": ["With divalent europium this gap depends on the code: VASP's is usually about 0.3 eV narrower than our DFT code's.", "HSE06 with spin–orbit coupling isn't set up here for magnets.", "The remaining notes are on the crystal's structure and ground state.", "r²SCAN can make the volume of a compound of divalent Eu 5% too small.", "r²SCAN puts europium's filled 4f states too high, so the real gap may be much wider than r²SCAN's.", "r²SCAN can choose the wrong magnetic order, or give one to a crystal that really has none."], "caution": "The crystal's structure or ground state is in some doubt; see the notes after the results.", "values": {"band_gap_eV": 3.53, "gap_type": "direct", "valence_top_at": "Γ", "conduction_bottom_at": "Γ", "least_direct_gap_eV": 3.53, "band_gap_with_spin_orbit_eV": null}, "structure": {"cell": {"a": 3.819}, "sites": [["Li", "1a", 0, 0, 0], ["Eu", "1b", 0.5, 0.5, 0.5], ["F", "3d", 0.5, 0, 0]], "relaxed_in": "r²SCAN", "starting_structure": "a calculated one from the Open Quantum Materials Database"}, "ground_state": {"method": "r²SCAN", "program": "our DFT code", "energy_above_hull_meV_per_atom": 36, "band_gap_eV": 1.11, "magnetic_order": "ferromagnetic"}, "notes_on_the_results": {"notes": ["Both edges belong to the majority spin.", "The remaining notes are on the crystal's structure and ground state.", "The gap depends on the magnetic order: on the k-points of the final runs in r²SCAN, an order with opposed spins at +4.1 meV per Eu has a gap about 0.3 eV wider than the given order's."]}, "run_times": {"this_property": ["Our DFT code, HSE06 single point (5 atoms, 128 k-points, spin-polarised): 5 s on 16 vCPUs (AMD EPYC)."]}}